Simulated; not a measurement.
{"material": "amorphous SiO₂/largely crystalline HfO₂ with an oxide layer of 50% Tm and 50% Zr", "family": "dipole layers between amorphous silica and largely crystalline hafnia", "design": {"dopant": "Tm", "codopant": "Zr", "share": 50}, "added_cations_1e14_per_cm2": {"Tm": 3.63, "Zr": 3.63}, "method": "Learned potentials made this structure. NEP89 quenched the two films, and PET-MAD relaxed them, and then, with every mass set to 25 u, melted the middle of the stack at 5000 K, held it at 3200 K for 4.5 ps, cooled it to 1400 K in 9 ps and then to 100 K, and relaxed it. r²SCAN in our DFT code at 500 eV (PAW, Γ point, dipole correction) then relaxed it for up to 12 steps, towards 0.12 eV/Å. Atoms tagged 0 stayed where the potentials put them, and those tagged 2 moved as one body. The undoped stacks' and crystalline oxides' values were calculated beforehand in our DFT code, with the same PAW files. A threshold shift is the vacuum step of a blank, which is the same stack with a layer of HfO₂, less this stack's. The learned potential is poor for open 4f shells, so it melted Lu in place of Tm, and only the DFT relaxation tells the two apart. There Tm is trivalent, with its 4f electrons held in the core, so their levels are left out of the gap.", "check_against_measurements": "This method missed its check: for six elements, differences between mean shifts were 0.32 V off, where 0.25 was allowed and predicting no change gives 0.44. That supports a large change's direction, and not its size. The other quantities are unchecked. No measured shift was compared for Tm. No measured shift was compared for Zr.", "limits": "There is no silicon channel, gate metal or fixed charge, and the layer was put at the interface by hand. The potentials have no explicit long-range electrostatics. PET-MAD's energies favour large dipoles more than r²SCAN's do, so it probably exaggerates differences between layers. The slab's free faces can set its gap. The melt's height is fixed by an assumed volume for each oxide, which the added thickness mostly repeats.", "note": "This is one small glass. Its step scatters from glass to glass by 0.6 to 1.2 V, depending on the layer, so only the mean of many is a prediction. A state's shares are as our DFT code divides it among the atoms, and another division would give other shares.", "caution": "Some of these results are doubtful; see the notes after them.", "zero_of_the_shifts": "The blank only adds HfO₂ to HfO₂, which should shift nothing, yet its vacuum step lies 0.26 ± 0.05 V from that of the stack with no layer, for an unknown cause. So the zero of these shifts is unsure by about that much, and those from the blank were mostly more negative than the measured ones. This layer's mean shift is negative from the blank and positive from the stack with no layer, so the calculation doesn't show which way it moves a threshold.", "threshold_shift_of_all_cells_V": {"mean": -0.135, "standard_error": 0.071, "cells": 128, "mean_from_the_stack_with_no_layer": 0.13}, "r2SCAN": {"vacuum_step_hafnia_less_silica_eV": -0.799, "slab_gap_eV": 4.573, "highest_filled_state_shares": {"O": 0.94, "Si": 0.0, "Hf": 0.04, "Tm": 0.01, "Zr": 0.02}, "lowest_empty_state_shares": {"O": 0.4, "Si": 0.0, "Hf": 0.57, "Tm": 0.0, "Zr": 0.02}, "threshold_shift_V": -0.492, "largest_force_left_eV_per_angstrom": 0.081, "dopants": {"Tm": {"effective_coordination_number": 5.2, "oxygen_bond_angstrom": 2.224, "share_of_its_oxygens_on_Si": 0.21, "share_of_its_oxygens_on_Hf": 0.58}, "Zr": {"effective_coordination_number": 4.31, "oxygen_bond_angstrom": 2.026, "share_of_its_oxygens_on_Si": 0.27, "share_of_its_oxygens_on_Hf": 0.33}}, "Si_O_Si_bridges": 44, "oxygens_on_one_Si": 8, "O_O_bonds": 0}, "structure_from_the_learned_potentials": {"cell_angstrom": [10.5, 10.5, 29.0], "elements": "O Si O Si O O O Si Si Si Si O O O O O O O Si O O O O O O O O Si Si O O O Si Si Si Si O O O O O Si O Si Si O O Si O O O Si Si Si O O Si O O O O O O O O O O Si Si O O Si O O O Hf Hf O O O O Hf Hf O O Hf O O O Hf Hf O Hf O O O O O O Hf Hf Hf O Hf Hf O O O O O O O O O Hf Hf Hf O O O O Hf Hf O O O Hf O O Hf O Hf Hf O Hf O O O O Hf O O O O O Tm O O O O O O Zr Tm Tm Tm O Zr Zr O O Zr O O O O", "tags": "0001110010001000011100110010001011000011000011100001111111001111101111101221112211222212211111211122221112111111111222212222221111212121221222221111111111111111111111", "positions_angstrom": [[5.39, 8.342, 5.705], [2.246, 3.444, 5.789], [2.34, 6.485, 7.773], [1.498, 9.381, 15.686], [9.034, 5.292, 10.537], [6.161, 9.498, 12.509], [1.194, 2.421, 5.071], [0.856, 8.887, 6.287], [7.659, 4.67, 9.934], [4.861, 2.137, 6.403], [2.404, 6.354, 6.144], [0.125, 1.775, 7.396], [9.896, 10.177, 10.121], [1.341, 10.381, 5.85], [5.27, 7.155, 8.021], [6.27, 3.005, 6.415], [5.158, 4.375, 8.264], [2.987, 3.703, 9.796], [0.541, 0.751, 10.686], [1.149, 7.76, 16.105], [3.773, 2.955, 5.496], [7.704, 4.504, 8.299], [8.491, 0.107, 13.043], [5.59, 6.956, 12.494], [3.962, 6.274, 5.775], [1.108, 8.76, 7.885], [2.345, 8.022, 10.062], [6.443, 4.4, 7.268], [5.823, 9.786, 6.319], [7.312, 9.922, 5.73], [7.446, 0.18, 10.499], [1.628, 7.661, 5.549], [5.382, 5.561, 11.716], [6.218, 2.867, 11.545], [0.986, 2.712, 8.376], [5.941, 8.342, 8.876], [6.418, 5.698, 6.276], [5.719, 9.681, 7.947], [1.644, 10.262, 11.365], [1.228, 7.811, 12.459], [4.353, 1.982, 7.955], [0.433, 1.247, 5.893], [5.031, 0.62, 5.845], [8.786, 10.09, 6.282], [2.136, 8.728, 11.535], [5.191, 8.394, 10.279], [3.622, 8.732, 12.244], [1.553, 7.498, 8.786], [9.752, 8.802, 6.019], [9.444, 0.815, 5.431], [1.853, 4.984, 5.454], [2.628, 4.381, 11.251], [0.017, 5.238, 9.906], [5.152, 8.421, 11.887], [10.496, 1.901, 11.692], [3.781, 5.524, 11.394], [7.199, 0.185, 12.118], [5.134, 2.6, 10.38], [0.121, 3.906, 9.024], [8.699, 10.322, 7.898], [7.584, 8.441, 9.234], [6.384, 5.574, 10.417], [5.756, 4.152, 12.472], [0.241, 6.648, 9.205], [1.337, 1.601, 9.521], [2.088, 3.343, 7.388], [1.08, 4.999, 11.131], [8.432, 9.884, 9.436], [4.372, 3.172, 9.07], [7.561, 3.252, 10.721], [6.39, 1.588, 12.501], [5.295, 6.881, 6.419], [8.0, 1.18, 15.872], [7.77, 0.535, 23.925], [7.442, 9.285, 22.111], [4.722, 5.822, 19.84], [4.368, 9.318, 16.255], [6.47, 9.146, 18.258], [10.211, 0.54, 23.874], [4.914, 9.292, 21.915], [3.57, 4.104, 19.931], [2.043, 3.965, 18.493], [1.08, 4.035, 22.4], [2.52, 4.034, 23.927], [4.961, 7.54, 23.873], [8.916, 5.785, 23.5], [8.727, 4.067, 20.108], [7.77, 4.035, 23.929], [2.193, 2.285, 22.112], [9.807, 2.256, 19.74], [7.5, 7.41, 17.981], [0.727, 2.393, 14.392], [7.295, 4.02, 18.505], [6.06, 0.55, 20.187], [2.52, 0.534, 23.926], [2.402, 3.608, 12.636], [1.625, 4.195, 16.558], [0.794, 0.561, 20.297], [7.442, 2.286, 22.113], [3.665, 5.784, 23.501], [3.666, 9.284, 23.5], [6.33, 4.037, 22.401], [3.25, 2.312, 18.226], [9.892, 5.727, 19.794], [10.077, 9.284, 19.871], [2.192, 9.285, 22.112], [0.761, 2.247, 18.36], [6.061, 7.515, 20.31], [8.808, 2.969, 13.731], [0.772, 4.092, 20.175], [1.013, 9.242, 18.466], [6.072, 4.032, 20.2], [4.034, 2.662, 15.177], [0.812, 7.473, 20.309], [4.694, 2.251, 19.726], [1.079, 0.535, 22.401], [8.916, 2.286, 23.502], [10.211, 4.04, 23.87], [10.165, 2.292, 21.916], [8.529, 2.493, 18.185], [7.771, 7.535, 23.926], [1.08, 7.535, 22.398], [8.916, 9.285, 23.501], [2.52, 7.534, 23.924], [10.164, 9.294, 21.914], [10.164, 5.794, 21.915], [4.994, 9.238, 19.779], [2.874, 8.912, 14.84], [3.5, 7.46, 20.118], [2.144, 7.511, 18.674], [2.192, 5.784, 22.112], [2.05, 0.65, 18.551], [6.33, 7.535, 22.4], [3.585, 0.399, 19.825], [6.329, 0.535, 22.4], [8.726, 5.463, 18.0], [7.443, 5.784, 22.114], [10.211, 7.54, 23.871], [3.459, 5.84, 17.976], [3.665, 2.284, 23.502], [4.915, 2.291, 21.918], [4.96, 4.039, 23.873], [4.961, 0.537, 23.872], [4.914, 5.794, 21.916], [6.082, 5.896, 18.266], [6.02, 2.316, 15.576], [6.322, 4.311, 16.308], [5.374, 7.562, 16.065], [8.892, 0.304, 19.409], [5.958, 2.392, 18.114], [0.214, 10.105, 15.095], [3.746, 8.835, 18.083], [4.853, 5.692, 16.363], [7.292, 0.661, 17.937], [2.006, 6.909, 14.138], [10.197, 6.064, 16.351], [0.518, 5.302, 14.286], [10.459, 3.546, 12.96], [9.409, 1.101, 14.522], [0.803, 5.939, 18.292], [8.645, 7.525, 16.459], [2.422, 3.594, 14.839], [3.502, 5.502, 14.845], [2.352, 10.434, 16.63], [8.87, 7.653, 19.472], [5.497, 0.361, 16.301]]}, "structure_after_r2SCAN": {"cell_angstrom": [10.5, 10.5, 29.0], "elements": "O Si O Si O O O Si Si Si Si O O O O O O O Si O O O O O O O O Si Si O O O Si Si Si Si O O O O O Si O Si Si O O Si O O O Si Si Si O O Si O O O O O O O O O O Si Si O O Si O O O Hf Hf O O O O Hf Hf O O Hf O O O Hf Hf O Hf O O O O O O Hf Hf Hf O Hf Hf O O O O O O O O O Hf Hf Hf O O O O Hf Hf O O O Hf O O Hf O Hf Hf O Hf O O O O Hf O O O O O Tm O O O O O O Zr Tm Tm Tm O Zr Zr O O Zr O O O O", "tags": "0001110010001000011100110010001011000011000011100001111111001111101111101221112211222212211111211122221112111111111222212222221111212121221222221111111111111111111111", "positions_angstrom": [[5.39, 8.342, 5.705], [2.246, 3.444, 5.789], [2.34, 6.485, 7.773], [1.935, 8.745, 15.436], [9.04, 5.33, 10.513], [6.221, 9.465, 12.476], [1.194, 2.421, 5.071], [0.856, 8.887, 6.287], [7.681, 4.682, 9.93], [4.861, 2.137, 6.403], [2.404, 6.354, 6.144], [0.125, 1.775, 7.396], [9.916, 10.047, 10.06], [1.341, 10.381, 5.85], [5.27, 7.155, 8.021], [6.27, 3.005, 6.415], [5.158, 4.375, 8.264], [3.017, 3.659, 9.743], [0.509, 0.663, 10.63], [1.437, 7.177, 15.881], [3.773, 2.955, 5.496], [7.704, 4.504, 8.299], [8.643, -0.189, 12.853], [5.508, 6.944, 12.494], [3.962, 6.274, 5.775], [1.108, 8.76, 7.885], [2.37, 8.031, 10.044], [6.443, 4.4, 7.268], [5.823, 9.786, 6.319], [7.312, 9.922, 5.73], [7.461, 0.143, 10.415], [1.628, 7.661, 5.549], [5.398, 5.516, 11.743], [6.307, 2.827, 11.531], [0.986, 2.712, 8.376], [5.941, 8.342, 8.876], [6.418, 5.698, 6.276], [5.719, 9.681, 7.947], [1.545, 10.181, 11.414], [1.474, 7.615, 12.483], [4.353, 1.982, 7.955], [0.433, 1.247, 5.893], [5.031, 0.62, 5.845], [8.786, 10.09, 6.282], [2.182, 8.689, 11.55], [5.224, 8.346, 10.279], [3.675, 8.948, 12.156], [1.553, 7.498, 8.786], [9.752, 8.802, 6.019], [9.444, 0.815, 5.431], [1.853, 4.984, 5.454], [2.623, 4.283, 11.191], [0.038, 5.236, 9.926], [5.152, 8.434, 11.878], [10.369, 1.787, 11.599], [3.781, 5.404, 11.484], [7.314, 0.075, 12.031], [5.185, 2.576, 10.392], [0.121, 3.906, 9.024], [8.699, 10.322, 7.898], [7.592, 8.388, 9.19], [6.389, 5.557, 10.434], [5.857, 4.11, 12.467], [0.249, 6.648, 9.214], [1.327, 1.568, 9.511], [2.088, 3.343, 7.388], [1.151, 5.004, 11.092], [8.449, 9.81, 9.395], [4.419, 3.149, 9.073], [7.627, 3.248, 10.697], [6.604, 1.535, 12.473], [5.295, 6.881, 6.419], [8.446, 0.377, 15.723], [7.988, -0.167, 23.637], [7.66, 8.583, 21.824], [4.914, 5.117, 19.568], [4.855, 8.63, 16.093], [6.489, 8.499, 17.894], [10.429, -0.162, 23.586], [5.131, 8.589, 21.628], [3.785, 3.412, 19.67], [2.314, 3.261, 18.214], [1.298, 3.333, 22.113], [2.737, 3.332, 23.639], [5.178, 6.837, 23.586], [9.134, 5.083, 23.213], [8.958, 3.397, 19.819], [7.988, 3.333, 23.642], [2.411, 1.583, 21.825], [10.049, 1.573, 19.443], [7.603, 6.763, 17.884], [0.952, 1.86, 14.207], [7.521, 3.333, 18.256], [6.278, -0.17, 19.914], [2.738, -0.168, 23.639], [2.395, 3.366, 12.475], [2.232, 3.358, 16.25], [1.018, -0.126, 20.01], [7.66, 1.584, 21.826], [3.882, 5.082, 23.214], [3.883, 8.581, 23.213], [6.548, 3.334, 22.114], [3.504, 1.599, 18.008], [10.127, 5.044, 19.506], [10.302, 8.602, 19.581], [2.41, 8.583, 21.824], [1.0, 1.558, 18.056], [6.31, 6.833, 19.968], [8.877, 2.44, 13.975], [0.993, 3.406, 19.878], [1.238, 8.565, 18.171], [6.293, 3.35, 19.952], [4.567, 2.003, 14.608], [1.04, 6.762, 20.001], [4.94, 1.55, 19.476], [1.297, -0.167, 22.114], [9.134, 1.583, 23.214], [10.429, 3.338, 23.583], [10.383, 1.59, 21.629], [8.769, 1.823, 17.91], [7.989, 6.833, 23.638], [1.298, 6.833, 22.111], [9.133, 8.583, 23.213], [2.738, 6.831, 23.637], [10.382, 8.592, 21.627], [10.381, 5.092, 21.628], [5.13, 8.55, 19.519], [3.326, 8.137, 14.707], [3.714, 6.775, 19.854], [2.368, 6.816, 18.372], [2.41, 5.081, 21.824], [2.29, -0.039, 18.282], [6.547, 6.833, 22.113], [3.792, -0.314, 19.582], [6.547, -0.168, 22.112], [8.878, 4.887, 17.739], [7.66, 5.082, 21.827], [10.429, 6.838, 23.584], [3.682, 5.169, 17.724], [3.883, 1.582, 23.215], [5.133, 1.589, 21.63], [5.178, 3.337, 23.586], [5.179, -0.166, 23.585], [5.131, 5.092, 21.629], [6.268, 5.149, 18.01], [6.609, 1.688, 15.032], [6.609, 3.601, 16.024], [5.724, 6.797, 15.863], [9.118, -0.386, 19.132], [6.208, 1.721, 17.92], [0.683, 9.482, 14.762], [3.93, 8.141, 17.808], [5.117, 4.958, 16.108], [7.495, -0.01, 17.68], [2.218, 6.275, 13.914], [10.244, 5.726, 16.147], [0.477, 4.917, 14.196], [10.451, 3.168, 13.124], [9.799, 0.436, 14.381], [1.004, 5.236, 17.938], [8.784, 7.183, 16.42], [2.892, 2.858, 14.506], [3.752, 4.852, 14.581], [2.719, 9.838, 16.363], [9.062, 6.982, 19.296], [5.889, -0.253, 15.908]]}, "notes_on_the_results": {"known_limit": "Where our DFT code holds a lanthanide's 4f shell in the core, it uses pslibrary's PAW files with an added f projector. That projector was set by agreement with VASP, so a repeat in VASP isn't wholly independent. "}, "run_times": ["melt and quench of 2 cells with the learned potential PET-MAD, 64 runs (166 atoms): 2,627 to 6,850 s each on 4 vCPUs (AMD EPYC, Intel Xeon).", "r²SCAN relaxation in our DFT code, 128 runs (166 atoms): 137 to 1,995 s each on 16 vCPUs (AMD EPYC, Intel Xeon).", "HSE06 single point in our DFT code, 4 runs (166 atoms): 693 to 1,357 s each on 16 vCPUs (AMD EPYC, Intel Xeon)."]}